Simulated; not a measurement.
{"formula": "Hf4Rh5Pt", "space_group": "C2/m", "property": "electric field gradients and quadrupole couplings", "method": {"name": "r²SCAN", "program": "dft", "known_error": "These runs use's own PAW data, which differ from the ground state's."}, "notes": ["The gradients are for atoms at rest. Vzz is the tensor's principal value of largest size. A coupling is the size of eQVzz/h, for the isotope's tabulated quadrupole moment Q (Stone, IAEA, INDC(NDS)-0833, 2021). A site's number counts its element's sites in the structure's order.", "Spin–orbit coupling is left out, which can move the gradients at and beside Hf and Pt. In our tests it moved some heavy elements' by next to nothing, and Bi's in Bi₂Se₃ by over half.", "We haven't compared a gradient at Pt with measurement, so the known error doesn't cover it."], "values": {"sites": {"Hf1": {"Vzz_1e21_V_per_m2": 8.29, "asymmetry": 0.28, "isotope": "177Hf", "quadrupole_coupling_size_MHz": 675, "highest_NQR_line_MHz": 144}, "Hf2": {"Vzz_1e21_V_per_m2": -1.58, "asymmetry": 0.17, "isotope": "177Hf", "quadrupole_coupling_size_MHz": 128, "highest_NQR_line_MHz": 27.4}, "Rh1": {"Vzz_1e21_V_per_m2": 10.4, "asymmetry": 0.19}, "Rh2": {"Vzz_1e21_V_per_m2": -6.73, "asymmetry": 0.04}, "Rh3": {"Vzz_1e21_V_per_m2": 3.53, "asymmetry": 0.19}, "Pt": {"Vzz_1e21_V_per_m2": -21.6, "asymmetry": 0.75, "Vzz_axis": "towards a neighbouring Rh"}}}, "structure": {"cell": {"a": 14.745, "b": 4.27, "c": 5.575, "beta": 109.79}, "sites": [["Hf", "4i", 0.1988, 0, 0.6272], ["Hf", "4i", 0.4161, 0, 0.1499], ["Rh", "2a", 0, 0, 0], ["Rh", "4i", 0.2057, 0, 0.12], ["Rh", "4i", 0.3861, 0, 0.6435], ["Pt", "2c", 0, 0, 0.5]], "relaxed_in": "r²SCAN", "starting_structure": "a guess, made by putting other elements into another crystal's structure, and relaxing or resizing it with learned potentials"}, "ground_state": {"method": "r²SCAN", "program": "dft", "energy_above_hull_meV_per_atom": 13, "magnetic_order": "none"}, "notes_on_the_results": {"notes": ["By Löwdin's projections in the DFT code, Pt's d orbitals hold 8.91 electrons, and dxy + dx²−y² − (dxz + dyz)/2 − dz² is −0.05, with z along the axis of Vzz. These counts move charge from anions to cations, so they compare only between sites with like neighbours, and to about 0.03 electron. A positive imbalance makes Vzz more positive, but uneven p orbitals, which aren't counted, often outweigh it.", "The gradient at Pt is what is left of large parts that cancel.", "At Hf1, Hf2, Rh1, Rh2 and Rh3, a coarser mesh of k-points may change the gradient by up to a quarter, or by 0.04 × 10²¹ V/m² where it is small."]}, "run_times": {"this_property": ["r²SCAN single point with electric field gradients (10 atoms, 2,560 k-points): 89 s on 16 vCPUs (Intel Xeon).", "r²SCAN single point with electric field gradients on a coarser k-mesh as a check (10 atoms, 1,125 k-points): 94 s on 16 vCPUs (Intel Xeon).", "r²SCAN single point (10 atoms, 576 k-points): 22 s on 16 vCPUs (AMD EPYC).", "Together these used 55 vCPU-minutes."]}}